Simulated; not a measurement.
{"formula": "C8H14O4", "space_group": "P2_1/c", "property": "spin–orbit splittings at the band edges", "method": {"name": "r²SCAN with spin–orbit coupling", "program": "dft", "known_error": "In our tests on 11 semiconductors with no atom heavier than tellurium, r²SCAN's split-off energies were typically 5% under the measured ones (in Carrier and Wei, arXiv:cond-mat/0403409), while its gaps are usually too narrow, and its spin splittings have had only one test against measurement (Sakano et al., arXiv:1205.3005)."}, "notes": ["The bands, and so the gap, were made self-consistent with spin–orbit coupling, with no atom moved.", "The crystal has an inversion, which with time reversal keeps every level twofold, so no band's spins are split.", "Coordinates of k are in the reciprocal axes of the conventional cell.", "The remaining notes are on the crystal's structure and ground state.", "In a crystal of molecules, the gap in r²SCAN+rVV10 was typically 35 to 45% narrower than by G₀W₀ in our tests."], "values": {"r²SCAN_gap_without_the_coupling_eV": 5.69, "r²SCAN_gap_with_the_coupling_eV": 5.69, "valence_top_at": "near k = (0.5, 0.42, 0)", "conduction_bottom_at": "near k = (0.5, 0.38, 0)", "valence_spin_splitting_meV": 0, "valence_spin_splitting_coefficient_α_eV_Å": 0, "conduction_spin_splitting_meV": 0, "conduction_spin_splitting_coefficient_α_eV_Å": 0}, "structure": {"cell": {"a": 8.53, "b": 5.03, "c": 9.587, "beta": 93.22}, "sites": [["C", "4e", 0.0712, 0.0832, 0.0229], ["C", "4e", 0.1417, 0.0073, 0.1668], ["C", "4e", 0.2804, 0.183, 0.2103], ["C", "4e", 0.3713, 0.0968, 0.3404], ["H", "4e", 0.0386, 0.2058, 0.5219], ["H", "4e", 0.0528, 0.0196, 0.2447], ["H", "4e", 0.1614, 0.0586, 0.947], ["H", "4e", 0.1804, 0.7001, 0.6653], ["H", "4e", 0.2448, 0.1101, 0.7256], ["H", "4e", 0.3648, 0.1896, 0.1285], ["H", "4e", 0.4446, 0.6837, 0.0411], ["O", "4e", 0.3365, 0.5972, 0.9105], ["O", "4e", 0.4927, 0.2493, 0.8729]], "relaxed_in": "r²SCAN+rVV10", "starting_structure": "a measured one from the Crystallography Open Database"}, "ground_state": {"method": "r²SCAN+rVV10", "program": "dft", "energy_above_hull_meV_per_atom": 88, "magnetic_order": "none"}, "notes_on_the_results": {"notes": ["Without the coupling, neither edge is a threefold level that lies clear of the other bands, so no split-off energy is given.", "The remaining notes are on the crystal's structure and ground state.", "Its volume ends 6% smaller than in the measured structure from which it began. The calculation leaves out thermal and zero-point expansion."]}, "run_times": {"this_property": ["r²SCAN single point, 2 runs (52 atoms): 11 s (24 k-points) and 13 s (96 k-points) on 16 vCPUs (Intel Xeon).", "r²SCAN single point with band energies, 2 runs (52 atoms, 24 k-points): 6 s (bands at 21 k-points) and 17 s (bands at 70 k-points) on 16 vCPUs (AMD EPYC).", "r²SCAN+SOC single point with band energies (52 atoms, 24 k-points, with a search for the band edges over many further k-points): 19 s on 16 vCPUs (Intel Xeon).", "Together these used 18 vCPU-minutes."]}}